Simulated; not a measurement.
{"formula": "CeV2O6(IO3)", "space_group": "Pbcm", "property": "electric field gradients and quadrupole couplings", "method": {"name": "r²SCAN", "program": "dft", "known_error": "In our tests on 74 crystals, none a known magnet or with a U, 83 quadrupole couplings lay typically 10% from the measured ones, but small ones can be far off, and in four salts with nearly degenerate d orbitals Fe's Mössbauer splittings were mostly 1.6 to 3 times too large."}, "notes": ["The gradients are for atoms at rest. Vzz is the tensor's principal value of largest size. A coupling is the size of eQVzz/h, for the isotope's tabulated quadrupole moment Q (Stone, IAEA, INDC(NDS)-0833, 2021). A site's number counts its element's sites in the structure's order.", "Spin–orbit coupling is left out, which can move the gradients at and beside Ce and I. In our tests it moved some heavy elements' by next to nothing, and Bi's in Bi₂Se₃ by over half.", "The remaining notes are on the crystal's structure and ground state.", "r²SCAN leaves the 4f electron of trivalent Ce at the Fermi level, which can make an insulator a metal. A partly filled 4f shell has several states in r²SCAN, and a calculation can end in one that is up to 0.1 eV per atom above the lowest.", "Beside the open 4f shell of trivalent Ce, Eu or Yb, the gap in r²SCAN usually opens at the 4f levels, and was 4 to 8 times too narrow in our tests on five oxides.", "r²SCAN can choose the wrong magnetic order, or give one to a crystal that really has none."], "caution": "Some of these results are doubtful; see the notes after them.", "values": {"sites": {"Ce": {"Vzz_1e21_V_per_m2": null}, "V1": {"Vzz_1e21_V_per_m2": 3.84, "asymmetry": 0.12, "isotope": "51V", "quadrupole_coupling_size_MHz": 4.83, "highest_NQR_line_MHz": 1.03}, "V2": {"Vzz_1e21_V_per_m2": -4.97, "asymmetry": 0.29, "isotope": "51V", "quadrupole_coupling_size_MHz": 6.25, "highest_NQR_line_MHz": 1.33}, "I": {"Vzz_1e21_V_per_m2": -53.5, "asymmetry": 0.07, "Vzz_axis": "at 60° to its shortest bond (to O)", "isotope": "127I", "quadrupole_coupling_size_MHz": 890, "highest_NQR_line_MHz": 267}, "O1": {"Vzz_1e21_V_per_m2": -4.89, "asymmetry": 0.8, "isotope": "17O", "quadrupole_coupling_size_MHz": 3.03, "highest_NQR_line_MHz": 0.828}, "O2": {"Vzz_1e21_V_per_m2": -3.52, "asymmetry": 0.59, "isotope": "17O", "quadrupole_coupling_size_MHz": 2.18, "highest_NQR_line_MHz": 0.617}, "O3": {"Vzz_1e21_V_per_m2": -2.92, "asymmetry": 0.13, "isotope": "17O", "quadrupole_coupling_size_MHz": 1.81, "highest_NQR_line_MHz": 0.54}, "O4": {"Vzz_1e21_V_per_m2": -4.09, "asymmetry": 0.9, "isotope": "17O", "quadrupole_coupling_size_MHz": 2.53, "highest_NQR_line_MHz": 0.68}, "O5": {"Vzz_1e21_V_per_m2": 14.2, "asymmetry": 0.18, "isotope": "17O", "quadrupole_coupling_size_MHz": 8.82, "highest_NQR_line_MHz": 2.63}, "O6": {"Vzz_1e21_V_per_m2": 13.1, "asymmetry": 0.17, "isotope": "17O", "quadrupole_coupling_size_MHz": 8.14, "highest_NQR_line_MHz": 2.43}, "O7": {"Vzz_1e21_V_per_m2": -4.15, "asymmetry": 0.48, "isotope": "17O", "quadrupole_coupling_size_MHz": 2.57, "highest_NQR_line_MHz": 0.74}}}, "structure": {"cell": {"a": 7.04, "b": 14.449, "c": 7.247}, "sites": [["Ce", "4d", 0.153, 0.0483, 0.25], ["V", "4c", 0.4703, 0.25, 0], ["V", "4d", 0.1774, 0.7711, 0.25], ["I", "4d", 0.2953, 0.4423, 0.25], ["O", "4c", 0.7444, 0.25, 0], ["O", "4d", 0.0079, 0.6928, 0.25], ["O", "4d", 0.0801, 0.8749, 0.25], ["O", "4d", 0.4631, 0.7782, 0.25], ["O", "4d", 0.4749, 0.9957, 0.25], ["O", "8e", 0.1752, 0.51, 0.0707], ["O", "8e", 0.337, 0.1576, 0.0439]], "relaxed_in": "r²SCAN", "starting_structure": "a measured one from the Crystallography Open Database"}, "ground_state": {"method": "r²SCAN", "program": "dft", "energy_above_hull_meV_per_atom": 22, "magnetic_order": "ferrimagnetic", "kind_of_order_is_decided_in_this_method": false}, "notes_on_the_results": {"notes": ["In 10²¹ V/m², Vzz comes out as +3.43 (asymmetry 0.85) at Ce. That isn't given as a value, since the f shell may be partly filled, and this calculation can't be relied on for which of its orbitals are filled.", "Among the atoms of I, Vzz lies along 2 different directions.", "The gradients are those of the magnetic state, whose order, uneven filling of the orbitals or slight distortion can give a site a gradient or an asymmetry that the structure's symmetry forbids. Where it makes a site's atoms differ, the largest is given. Vzz runs from +3.30 to +3.43 at Ce and from +3.69 to +3.84 at V1. An NQR line leaves out the hyperfine field of that order, which would split it.", "Where the asymmetry is near 1, Vzz's sign and axis say little.", "The remaining notes are on the crystal's structure and ground state.", "The magnetic order is undecided, since the states that were compared may fill their orbitals differently. Its opposed Ce moments are equal, as in an antiferromagnet, and it counts as ferrimagnetic only because the cell that was calculated lacks the symmetry that relates their sites in the structure that is given.", "In its magnetic order, a distortion shifts atoms by up to 0.02 Å, which is averaged out in the structure that is given.", "The ground state's band edges weren't searched for again with spin–orbit coupling, so its gap with that may be too wide."]}, "run_times": {"this_property": ["r²SCAN single point with electric field gradients (104 atoms, 30 k-points, spin-polarised): 64 min on 32 vCPUs (Intel Xeon).", "r²SCAN single point, with its SCF unconverged (104 atoms, 30 k-points, spin-polarised): 64 min on 16 vCPUs (Intel Xeon).", "r²SCAN single point (104 atoms, 30 k-points, spin-polarised): 1.8 h on 32 vCPUs (Intel Xeon).", "Together these used 110 vCPU-hours."]}}